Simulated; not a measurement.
{"formula": "CaMg3Zn", "space_group": "P2_1/m", "property": "electric field gradients and quadrupole couplings", "method": {"name": "r²SCAN", "program": "dft", "known_error": "In our tests on 74 crystals, 83 quadrupole couplings of various elements lay typically 10% from the measured ones, and within 25% four times in five, though small ones can be far off."}, "notes": ["The gradients are for atoms at rest. Vzz is the tensor's principal value of largest size. A coupling is the size of eQVzz/h, for the isotope's tabulated quadrupole moment Q (Stone, IAEA, INDC(NDS)-0833, 2021). A site's number counts its element's sites in the structure's order."], "caution": "Some of these results are doubtful; see the notes after them.", "structure": {"cell": {"a": 7.421, "b": 4.118, "c": 8.27, "beta": 105.83}, "sites": [["Ca", "2e", 0.1842, 0.25, 0.1746], ["Mg", "2e", 0.0932, 0.25, 0.645], ["Mg", "2e", 0.6499, 0.25, 0.4759], ["Mg", "2e", 0.6573, 0.25, 0.0985], ["Zn", "2e", 0.4951, 0.25, 0.7514]], "relaxed_in": "r²SCAN", "starting_structure": "a calculated one from the Alexandria database"}, "values": {"sites": {"Ca": {"Vzz_1e21_V_per_m2": 1.51, "asymmetry": 0.19, "isotope": "43Ca", "quadrupole_coupling_size_MHz": 1.49, "highest_NQR_line_MHz": 0.317}, "Mg1": {"Vzz_1e21_V_per_m2": -0.97, "asymmetry": 0.21, "isotope": "25Mg", "quadrupole_coupling_size_MHz": 4.66, "highest_NQR_line_MHz": 1.38}, "Mg2": {"Vzz_1e21_V_per_m2": -0.86, "asymmetry": 0.28, "isotope": "25Mg", "quadrupole_coupling_size_MHz": 4.12, "highest_NQR_line_MHz": 1.22}, "Mg3": {"Vzz_1e21_V_per_m2": -1.02, "asymmetry": 0.15, "isotope": "25Mg", "quadrupole_coupling_size_MHz": 4.9, "highest_NQR_line_MHz": 1.46}, "Zn": {"Vzz_1e21_V_per_m2": -1.2, "asymmetry": 0.44, "Vzz_axis": "towards a neighbouring Mg", "isotope": "67Zn", "quadrupole_coupling_size_MHz": 3.55, "highest_NQR_line_MHz": 1.03}}}, "ground_state": {"method": "r²SCAN", "program": "dft", "energy_above_hull_meV_per_atom": 17, "magnetic_order": "none"}, "notes_on_the_results": {"notes": ["At Zn, a coarser mesh of k-points changes the gradient by 12%.", "At Ca, Mg1, Mg2 and Mg3, a coarser mesh of k-points may change the gradient by up to a quarter, or by 0.04 × 10²¹ V/m² where it is small."]}, "run_times": {"this_property": ["r²SCAN single point with electric field gradients, 2 runs (10 atoms): 17 s (792 k-points) and 30 s (1,584 k-points) on 16 vCPUs (AMD EPYC)."]}}